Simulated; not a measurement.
{"formula": "Rb3NpSn2Te6", "space_group": "C2/m", "property": "Mössbauer parameters", "of": {"nucleus": "119Sn"}, "method": {"name": "r²SCAN+rVV10", "program": "dft", "known_error": "In our tests its isomer shifts missed 27 measured ones by 0.12 mm/s on average, and its splittings were typically a quarter off, and too large for tin(II)."}, "notes": ["The parameters are for atoms at rest. Velocities are for the γ ray of 23.87 keV. The splitting has the sign of eQVzz, for the excited level's tabulated quadrupole moment Q of −132 mb (Stone, IAEA, INDC(NDS)-0833, 2021).", "The hyperfine field rests on the calculated magnetic order, leaves out its orbital and dipolar parts, and isn't given as a value. At Sb in Pd₂MnSb it was 15% too large (Phys. Rev. C 13, OSTI 7362589).", "The isomer shift is against CaSnO₃ or SnO₂, from the density at the nucleus by a straight line that is fitted to the measured shifts of 27 sites. How well it ranks similar crystals hasn't been tested.", "Spin–orbit coupling is left out, which can move the gradients at and beside Np, Sn and Te. In our tests it moved some heavy elements' by next to nothing, and Bi's in Bi₂Se₃ by over half.", "The gradients are those of the magnetic state, whose order, uneven filling of the orbitals or slight distortion can give a site a gradient or an asymmetry that the structure's symmetry forbids.", "The remaining notes are on the crystal's structure and ground state.", "A partly filled 5f shell has several states in r²SCAN, and a calculation can end in one that is up to 0.1 eV per atom above the lowest, with another gap and another ranking of the magnetic orders. In our tests, r²SCAN's volumes for metals with moments on uranium, plutonium or americium ran from 6% too small to 15% too large.", "The ground state's moments on neptunium are the spins alone, without the orbital moments that spin–orbit coupling brings. The real moments on neptunium, and their order, may be quite different, and in many such metals they vanish.", "r²SCAN+rVV10 can give a metal moments that are too large, or that the real one lacks, and can choose the wrong order."], "caution": "The crystal's structure or ground state is in some doubt; see the notes after the results.", "values": {"sites": {"Sn": {"isomer_shift_mm_per_s": 3.25, "quadrupole_splitting_mm_per_s": 0.09, "Vzz_1e21_V_per_m2": -1.13, "asymmetry": 0.06, "Vzz_axis": "at 57° to its shortest bond (to Te)", "contact_hyperfine_field_T": null}}}, "structure": {"cell": {"a": 7.891, "b": 13.677, "c": 8.757, "beta": 107.48}, "sites": [["Rb", "2a", 0, 0, 0], ["Rb", "4g", 0, 0.3295, 0], ["Np", "2d", 0, 0.5, 0.5], ["Sn", "4h", 0, 0.166, 0.5], ["Te", "4i", 0.2406, 0, 0.6993], ["Te", "8j", 0.2287, 0.337, 0.6979]], "relaxed_in": "r²SCAN+rVV10", "starting_structure": "a calculated one from the Alexandria database"}, "ground_state": {"method": "r²SCAN+rVV10", "program": "dft", "energy_above_hull_meV_per_atom": 51, "magnetic_order": "antiferromagnetic"}, "notes_on_the_results": {"notes": ["At Sn the calculation gives a contact hyperfine field of size 1.5 T.", "By Löwdin's projections, Sn's valence shell holds 1.80 s and 1.94 p electrons, of which the p orbital along the axis of Vzz holds 0.67 electrons, and the two across it 0.64 each on average. These counts move charge from anions to cations, so they compare only between sites with like neighbours, and to about 0.03 electron. In our tests an imbalance of under 0.2 electron followed the gradient poorly. In a few test crystals an s electron was worth about +3.6 mm/s of shift, and a p electron −0.4.", "The remaining notes are on the crystal's structure and ground state.", "The ground state's Fermi level lies about 0.3 eV below a gap of about 0.3 eV, with 2 holes between them for every 24 atoms. DFT can miss strong correlation in the 5f bands of neptunium, so the real states at the Fermi level may be quite different."]}, "run_times": {"this_property": ["r²SCAN+rVV10 single point with electric field gradients, 2 runs (24 atoms, spin-polarised): 6.7 min (120 k-points) and 28 min (224 k-points) on 16 vCPUs (Intel Xeon).", "r²SCAN+rVV10 single point (24 atoms, 120 k-points, spin-polarised): 6.7 min on 16 vCPUs (AMD EPYC).", "Together these used 11 vCPU-hours."]}}